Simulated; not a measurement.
{"formula": "ZnSn3Sb4", "space_group": "R3m", "property": "optical response and colour of a metal", "method": {"name": "r²SCAN+rVV10", "program": "dft", "known_error": "In our tests on 21 metals, its reflectance near 633 nm missed the measured one by 4 percentage points in the median, but by 19 to 28 in copper, TiN and AuAl₂, and in an earlier test by 38 in VN."}, "notes": ["The spectrum is that of independent particles, without local fields or spin–orbit coupling. The free electrons' damping isn't calculated, but taken as 0.1 eV. The transitions between bands are smeared by 0.1 eV, and their lifetimes, which would smooth peaks and dips, are left out.", "A reflectance is a flat surface's at normal incidence, and the colour is that of its mirror reflection in daylight. They and ε are means over polarisations. The film is free-standing and has that mean ε, and the sunlight is AM1.5G. The sphere is far smaller than the wavelength, and a value for a range is a mean over photon energy. The dip is the lowest clear local minimum from 390 to 750 nm, and its place is only rough.", "Local fields would change ε most for light polarised perpendicular to its layers."], "caution": "Some of these results are doubtful; see the notes after them.", "structure": {"cell": {"a": 4.397, "c": 50.643}, "sites": [["Zn", "3a", 0, 0, 0], ["Sn", "3a", 0, 0, 0.2532], ["Sn", "3a", 0, 0, 0.5028], ["Sn", "3a", 0, 0, 0.7312], ["Sb", "3a", 0, 0, 0.1973], ["Sb", "3a", 0, 0, 0.4237], ["Sb", "3a", 0, 0, 0.6758], ["Sb", "3a", 0, 0, 0.9453]], "relaxed_in": "r²SCAN+rVV10", "starting_structure": "a calculated one from the Alexandria database"}, "values": {"unscreened_plasma_energy_of_free_electrons_eV": null, "polarisation_of_plasmon_and_onset": "none, as they are those of the mean ε", "lowest_plasmon_eV": null, "interband_onset_eV": null, "reflectance_percent": {"450 nm": 43, "550 nm": 42, "633 nm": 38, "650 nm": 38}, "permittivity_at_633_nm": {"ε1": 13, "ε2": 8.5}, "dip_in_reflectance": {"wavelength_nm": 670, "reflectance_percent": 38}, "interband_ε2": {"0.5 eV": 3.1, "0.75 eV": 3.7, "1 eV": 7.2, "1.25 eV": 12, "1.5 eV": 12, "2 eV": 8.8, "3 eV": 18, "5 eV": 8.2}, "colour_CIELAB": {"L*": 70, "a*": -2, "b*": -2, "C*": 3}, "sunlight_absorbed_by_an_opaque_piece_percent": 59, "daylight_through_a_10_nm_film_percent": 32, "width_of_hyperbolic_range_eV": 0.0, "absorption_of_a_small_sphere_in_water_um2_per_um3": {"400 to 700 nm": 8.1, "700 to 1350 nm": 3.4}, "mean_interband_ε2_from_800_to_2500_nm": 7.8}, "ground_state": {"method": "r²SCAN+rVV10", "program": "dft", "energy_above_hull_meV_per_atom": 102, "magnetic_order": "none"}, "notes_on_the_results": {"notes": ["In this method it is a semimetal, whose few free carriers depend on how the Fermi level is smeared. Their plasma energy comes out about 1.3 eV (1.5 across c and 0.7 along c), which is too rough to count as a value, and the plasmon gets none either.", "Up to 8 eV, the mean ε₂ of the transitions between bands has local peaks of 14 at 1.4 eV and 21 at 3.5 eV. It is already over 1 at 0.3 eV, the lowest energy that is looked at, so no onset is given.", "The absorption of a small sphere of it in water has no strong, clear peak between 0.5 and 5 eV, but rises to 62 μm² per μm³ by 5 eV. The sphere's plasmon needs ε₁ near −3.5 and a small ε₂.", "From 3.48 eV to 3.67 eV, ε₁ is negative for one polarisation and positive for another, and that is the widest of several such stretches. But to count as hyperbolic it has to be larger in size than ε₂ in both, and no such range is 0.05 eV wide. Within that stretch it comes nearest at 3.57 eV, where ε is 3.4 + 22i across c and −2.5 + 16i along c."]}, "run_times": {"this_property": ["r²SCAN+rVV10 single point with independent-particle optics (8 atoms, 200 k-points, 133 bands, k·p interpolation between the k-points): 2.8 min on 4 vCPUs (Intel Xeon)."]}}